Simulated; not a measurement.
{"formula": "LaY2Ni4Ga2", "space_group": "C2/m", "property": "plasma frequency and Fermi velocity", "method": {"name": "r²SCAN", "program": "The DFT code and BoltzTraP2 26.3.1", "known_error": "In our tests on 28 metals, its plasma frequencies missed the measured ones by 13% in the median and were mostly too high, most of all in the magnets Fe and FeSn, at 1.7 and 2.6 times the measured."}, "notes": ["BoltzTraP2 interpolated the bands from 2783 irreducible k-points. The sums over the Fermi surface are at 300 K, without spin–orbit coupling. The plasma frequency is Drude's, unscreened. All electrons are taken to have one mean free path λ, which isn't calculated. Correlations that make electrons heavier are left out."], "values": {"plasma_frequency_eV": 3.2, "rms_fermi_velocity_1e5_m_per_s": 3.24, "resistivity_times_mean_free_path_1e-16_ohm_m2": 17.6, "lowest_plasma_frequency_eV": 2.37, "highest_plasma_frequency_eV": 4.08, "resistivity_times_mean_free_path_along_best_axis_1e-16_ohm_m2": 12.4, "resistivity_times_mean_free_path_along_worst_axis_1e-16_ohm_m2": 28.8}, "structure": {"cell": {"a": 9.94, "b": 4.155, "c": 8.054, "beta": 98.5}, "sites": [["La", "2a", 0, 0, 0], ["Y", "4i", 0.3745, 0, 0.615], ["Ni", "4i", 0.0853, 0, 0.6307], ["Ni", "4i", 0.2592, 0, 0.9126], ["Ga", "4i", 0.3207, 0, 0.2234]], "relaxed_in": "r²SCAN", "starting_structure": "a calculated one from the Open Quantum Materials Database"}, "ground_state": {"method": "r²SCAN", "program": "dft", "energy_above_hull_meV_per_atom": 8, "magnetic_order": "none"}, "notes_on_the_results": {"notes": ["The plasma frequency is 4.08 eV along b, 2.90 at 7° from the normal to the bc plane and 2.37 at 7° from c, with a root mean square of 3.20. On their own k-mesh, these sums have 0.68 states per eV and atom at the Fermi level.", "The resistivity times λ is 12.4 × 10⁻¹⁶ Ω m² along b, 18.1 at 5° from the normal to the bc plane and 28.8 at 5° from c, with a harmonic mean of 17.6."]}, "run_times": {"this_property": ["r²SCAN single point with band energies, 9 runs (9 atoms, 288 k-points): from 10 s (bands at 134 k-points) to 41 s (bands at 928 k-points) on 16 vCPUs (AMD EPYC), summing to 3.3 min.", "BoltzTraP2, band interpolation and Boltzmann transport, 4 runs (9 atoms, 8 bands): from 4 s (988 irreducible k-points) to 25 s (2,783 irreducible k-points) on 4 vCPUs (AMD EPYC), summing to 39 s.", "Together these used 55 vCPU-minutes."]}}